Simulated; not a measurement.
{"formula": "CsNaAg2Po2", "space_group": "P-3m1", "property": "orbital make-up of the electronic states", "method": {"name": "r²SCAN+rVV10, with Löwdin's projections of the states", "program": "our DFT code", "known_error": "In our tests on 61 crystals, our DFT code and VASP agreed within 0.05 eV on a centre and 1 point on a share nine times in ten, but another choice of orbitals often changes a share by 10 to 60% of itself, and typically moves a centre by 0.1 eV, or by 0.3 for an early metal's d and 0.7 for a metal's p."}, "notes": ["Our DFT code projects the states on free atoms' orbitals, made orthogonal by Löwdin's method, and our own script averages over energy, so counts and shares are approximate.", "A shell's centre is the mean energy of the middle 80% of its filled states, over all its element's atoms, and its marks are the means around their 10% and 90% points. Its count includes its share of the bonds, so a formally empty shell has one too.", "Energies are from the valence-band top, and states are counted down to −12 eV, or −17 for Cs 5p and Po 6p. A shell may have gaps between its marks, so its centre is a mean and needn't be a level. Weight in a distant band can pull a mark far out, and the centre too.", "The shares of the highest filled and the lowest empty state are means over any states that are degenerate with them. Those within 0.3 eV can differ, since a flatter band nearby can outweigh that state.", "The empty d shell of Cs isn't projected on, so the other atoms' shares take in part of that weight.", "These states are calculated without spin–orbit coupling, which would split Cs 5p and Po 6p, and could mix or swap the make-up of the band edges.", "The remaining notes are on the crystal's structure and ground state.", "Nearly all the compounds of Po from which the hull is built are copies of like elements' compounds, so a missing competing phase is likelier than usual.", "Without spin–orbit coupling, the gap in r²SCAN+rVV10 of a compound of Pb, Bi or Po can be far wider than the real one, as it is in PbTe and Bi₂Te₃.", "With spin–orbit coupling a gap in r²SCAN+rVV10 is usually too narrow, so it needn't be nearer the real one than the gap without."], "caution": "Some of these results are doubtful; see the notes after them.", "values": {"filled_shells": {"Cs 5p": {"electrons_per_atom": 6.0, "centre_eV": -9.19, "lower_mark_eV": -9.3, "upper_mark_eV": -9.1}, "Ag 4d": {"electrons_per_atom": 9.9, "centre_eV": -4.24, "lower_mark_eV": -4.7, "upper_mark_eV": -3.2}, "Po 6p": {"electrons_per_atom": 5.0, "centre_eV": -2.17, "lower_mark_eV": -4.6, "upper_mark_eV": -0.7}}, "shares_within_0.3_eV_of_the_valence_band_top_percent": {"Po 6p": 81, "Ag 4d": 15, "the rest": 3}, "shares_within_0.3_eV_of_the_conduction_band_bottom_percent": {"Po 6p": 17, "Ag 4d": 1, "the rest": 82}, "shares_of_the_highest_filled_state_percent": {"Po 6p": 82, "Ag 4d": 16, "the rest": 2}, "shares_of_the_lowest_empty_state_percent": {"Po 6p": 6, "the rest": 93}}, "structure": {"cell": {"a": 4.944, "c": 9.112}, "sites": [["Cs", "1a", 0, 0, 0], ["Na", "1b", 0, 0, 0.5], ["Ag", "2d", "1/3", "2/3", 0.3588], ["Po", "2d", "1/3", "2/3", 0.7113]], "relaxed_in": "r²SCAN+rVV10", "starting_structure": "a guess, made by putting other elements into another crystal's structure, with its cell estimated from like compounds, by learned potentials and a fit to DFT's volumes"}, "ground_state": {"method": "r²SCAN+rVV10", "program": "our DFT code", "energy_above_hull_meV_per_atom": 15, "magnetic_order": "none"}, "notes_on_the_results": {"notes": ["The highest energy at which Cs 5p holds most of the states is −9.06 eV, and the next band begins 4.10 eV above that.", "At the conduction-band bottom the band is so light that few k-points lie near it, so the shares within 0.3 eV of it may be off by 10 points.", "The rest of the states lies in shells that aren't named, such as most elements' outer s, or in no orbital, as between the atoms. At the conduction-band bottom it is so large that the named shells are a poor description. Most metals' empty p shells aren't projected on, so their neighbours' counts and shares take in part of that weight."]}, "run_times": {"this_property": ["Our DFT code, r²SCAN+rVV10 single point with density of states (6 atoms, 196 k-points, 1,014-point k-mesh for the density of states): 18 s on 16 vCPUs (Intel Xeon)."]}}